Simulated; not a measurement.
{"formula": "BiMnO3", "space_group": "C2/c", "property": "relaxed structure and ground state", "method": {"name": "r²SCAN0", "program": "dft", "in_general": "The crystal is relaxed with density functional theory in a plane-wave PAW code, using r²SCAN0, a hybrid of r²SCAN with a quarter of exact exchange, with spin. DFT starts from a learned potential's guess (PET-MAD or PET-OMat) where that lies near the starting structure, and from the starting structure too where the guess goes far. A few collinear magnetic orders are tried wherever a moment survives, and the relaxation keeps the starting symmetry unless such an order lowers it. All this is at 0 K, for perfectly ordered crystals, without zero-point energy, spin–orbit coupling, a Hubbard U or long-range dispersion forces. Here r²SCAN relaxes each crystal first and searches its magnetic orders. r²SCAN0 then relaxes it again on a coarser k-mesh, and its energy is corrected to the usual mesh by the change that r²SCAN shows between the two. In HSE06, where we tested it, that leaves an error of about 2 meV per atom in an insulator, and up to 20 in a metal. Where both functionals give a crystal no moments and a gap of over 0.15 eV, and r²SCAN shows that the coarser mesh displaces its structure, that is corrected in the same way.", "caveats": ["Spin–orbit coupling, which is left out, may narrow this gap. In our tests on 266 insulators with bismuth, pooled over methods from PBE and r²SCAN to hybrids and G₀W₀, it took 0.45 eV off the gap in the median, and up to 1.7."]}, "structure": {"cell": {"a": 9.527, "b": 5.62, "c": 9.846, "beta": 111.02}, "sites": [["Bi", "8f", 0.1377, 0.2147, 0.6266], ["Mn", "4c", 0.25, 0.25, 0], ["Mn", "4e", 0, 0.2074, 0.25], ["O", "8f", 0.1016, 0.1669, 0.0811], ["O", "8f", 0.1456, 0.4231, 0.3663], ["O", "8f", 0.1459, 0.0505, 0.8354]], "relaxed_in": "r²SCAN0", "starting_structure": "a calculated one from the Materials Project", "before_relaxation": {"space_group": "C2/c", "cell": {"a": 9.709, "b": 5.7, "c": 10, "beta": 110.85}, "sites": [["Bi", "8f", 0.137, 0.2177, 0.6236], ["Mn", "4c", 0.25, 0.25, 0], ["Mn", "4e", 0, 0.213, 0.25], ["O", "8f", 0.096, 0.1747, 0.079], ["O", "8f", 0.1464, 0.4334, 0.3716], ["O", "8f", 0.1494, 0.0433, 0.8344]]}}, "values": {"volume_Å3_per_atom": 12.3, "density_g_per_cm3": 8.42, "formation_energy_eV_per_atom": -1.594, "band_gap_eV": 3.08, "least_direct_gap_eV": 3.13, "magnetic_order": "ferromagnetic", "net_spin_moment_μB_per_formula_unit": 4.0, "largest_atomic_spin_moment_μB": 3.39}, "notes_on_the_results": {"notes": ["Relaxed BiMnO₃: space group C2/c, 20 atoms in the primitive cell, 12.30 Å³ per atom, 8.42 g/cm³", "Neighbours: Bi has 6 O at 2.18 to 2.84 Å [1 more O at 3.00 Å]. Mn1 has 6 O (2 at 1.91, 2 at 1.93 and 2 at 2.27 Å) [MnO₆ octahedron, uneven bonds, angles 78 to 102°]. Mn2 has 6 O (2 at 1.89, 2 at 1.98 and 2 at 2.22 Å) [MnO₆ octahedron, uneven bonds, angles 79 to 100°]. O1 has 2 Mn at 1.91 and 2.22 Å and 2 Bi at 2.19 and 2.47 Å. O2 has 2 Mn at 1.89 and 2.27 Å and 2 Bi at 2.18 and 2.84 Å. O3 has 2 Mn at 1.93 and 1.98 Å (149° apart) and 2 Bi at 2.23 and 2.72 Å. The shortest Bi–Mn distance is 3.16 Å, Mn–Mn 3.76 Å and Bi–Bi 3.77 Å.", "Formation energy: −1.594 eV per atom, from rhombohedral Bi (space group R-3m), antiferromagnetic δ-Mn (space group Im-3m, not its usual form) and O₂ molecules.", "Magnetism: ferromagnetic, with a net moment of 4.00 μB per formula unit (μ₀M = 0.758 T). The pairs that O bridges at over 140° are Mn–O–Mn at 3.76 to 4.10 Å (149 to 161°). The moments within atomic spheres, whose radii are about 0.4 of each atom's shortest bond and so grow with it, are Mn1 3.39, Mn2 3.35, O1 0.03, O2 0.05 μB. r²SCAN searched the magnetic orders from ten collinear starts, and its best with opposed spins was then relaxed in r²SCAN0 too. In r²SCAN0 that lies 9.8 meV per Mn above parallel spins. In r²SCAN itself, the best order with opposed spins lies 55 meV per Mn above parallel spins. The parallel state has little or no gap there.", "r²SCAN had relaxed the crystal to 12.19 Å³ per atom.", "The first relaxation, in r²SCAN, ended with no gap, so r²SCAN0 was also started from the starting structure. That start ended lower in at least one magnetic order, so its result is given. The two starts' lowest states lie within 4 meV per atom, which on these k-meshes leaves that choice unsure. Each of the two orders that are compared is the lowest, or nearly so, that either start reached.", "Band gap (r²SCAN0): 3.08 eV, indirect, from a point near k = (0, 0.34, 0) to a point near k = (0.67, 0.4, −0.67). Both edges belong to the majority spin. The least direct gap within one spin is 3.13 eV, at a point near k = (0, 0.4, 0). Spin–orbit coupling, which is left out, may narrow this gap. In our tests on 266 insulators with bismuth, pooled over methods from PBE and r²SCAN to hybrids and G₀W₀, it took 0.45 eV off the gap in the median, and up to 1.7. On this structure r²SCAN's gap is 0.36 eV, from a point near k = (0, 0.34, 0) to a point near k = (0, 0.67, 0), and its least direct gap within one spin is 0.40 eV. Here k is in the reciprocal axes of the conventional cell."]}, "run_times": {"this_calculation": ["r²SCAN single point, 4 runs (20 atoms, spin-polarised): from 15 s (24 k-points) to 27 s (32 k-points) on 4 vCPUs, summing to 89 s.", "r²SCAN single point, 42 runs (spin-polarised): from 5 s (20 atoms, 63 k-points, light settings) to 87 s (20 atoms, 405 k-points) on 16 vCPUs, summing to 17 min.", "r²SCAN relaxation, 6 runs (spin-polarised): from 21 s (20 atoms, 192 k-points, 5 steps) to 57 s (40 atoms, 48 k-points, 9 steps) on 16 vCPUs, summing to 3.6 min.", "r²SCAN+U single point, 16 runs (20 atoms, spin-polarised): from 11 s (24 k-points, light settings) to 29 s (32 k-points) on 4 vCPUs (Intel Xeon), summing to 5.1 min.", "r²SCAN+U single point, 25 runs (spin-polarised): from 5 s (20 atoms, 64 k-points, light settings) to 34 s (40 atoms, 80 k-points) on 16 vCPUs, summing to 6.9 min.", "r²SCAN+U search for the lowest filling of the orbitals, 4 runs (20 atoms, 15 k-points, spin-polarised, light settings): 16 s to 1.8 min each on 4 vCPUs (Intel Xeon), summing to 3.0 min.", "r²SCAN0 single point, 3 runs (20 atoms, spin-polarised): from 41 s (24 k-points) to 77 s (32 k-points) on 16 vCPUs, summing to 3.0 min.", "r²SCAN0 single point, 2 runs (40 atoms, spin-polarised): 40 s (12 k-points) and 67 s (16 k-points) on 32 vCPUs (AMD EPYC).", "PBEsol+U single point, 12 runs (spin-polarised): from 8 s (20 atoms, 15 k-points) to 59 s (40 atoms, 8 k-points) on 4 vCPUs (Intel Xeon), summing to 3.6 min.", "PBEsol+U search for the lowest filling of the orbitals, 4 runs (spin-polarised, light settings): from 26 s (20 atoms, 15 k-points) to 2.5 min (40 atoms, 8 k-points) on 4 vCPUs (Intel Xeon), summing to 5.3 min.", "r²SCAN0 single point, 2 runs (20 atoms, spin-polarised): 4.8 min (32 k-points) and 42 min (24 k-points) on 16 vCPUs (Intel Xeon).", "r²SCAN0 single point, 2 runs (40 atoms, spin-polarised): 10 min (16 k-points) and 10 min (12 k-points) on 32 vCPUs (Intel Xeon).", "r²SCAN0 relaxation, 2 runs (40 atoms, spin-polarised, 8 steps): 3.8 min (16 k-points) and 7.2 min (12 k-points) on 32 vCPUs.", "r²SCAN0 relaxation, 2 runs (20 atoms, spin-polarised): 4.6 min (32 k-points, 8 steps) and 6.2 min (24 k-points, 9 steps) on 16 vCPUs (Intel Xeon).", "r²SCAN single point with band energies (20 atoms, 405 k-points, bands at 165 k-points, spin-polarised): 48 s on 16 vCPUs (Intel Xeon).", "r²SCAN single point with band energies, 2 runs (20 atoms, 405 k-points, spin-polarised): 98 s (bands at 44 k-points) and 3.3 min (bands at 40 k-points) on 4 vCPUs (Intel Xeon).", "r²SCAN0 single point with band energies (20 atoms, 30 k-points, bands at 4 k-points, spin-polarised): 4.1 min on 16 vCPUs (Intel Xeon).", "Together these used 44 vCPU-hours."]}}